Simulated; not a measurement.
{"formula": "TlPbI3", "space_group": "Cmcm", "property": "relaxed structure and ground state", "method": {"name": "LAK", "program": "VASP 6.6.1", "in_general": "The crystal is relaxed with density functional theory in VASP, a plane-wave PAW code, using LAK, a meta-GGA functional, with spin. DFT starts from a learned potential's guess (PET-MAD or PET-OMat) where that lies near the starting structure, and from the starting structure too where the guess goes far. A few collinear magnetic orders are tried wherever a moment survives, and the relaxation keeps the starting symmetry unless such an order lowers it. All this is at 0 K, for perfectly ordered crystals, without zero-point energy, spin–orbit coupling, a Hubbard U or long-range dispersion forces. VASP gives the energies, forces and stresses, and our own optimiser moves the atoms and the cell, with the stress corrected for the finite cutoff.", "caveats": ["Spin–orbit coupling, which is left out, may narrow this gap. In our tests on 186 insulators with lead, pooled over methods from PBE and r²SCAN to hybrids and G₀W₀, it took 0.3 eV off the gap in the median, and up to 1.4."]}, "values": {"volume_Å3_per_atom": 44.91, "density_g_per_cm3": 5.86, "formation_energy_eV_per_atom": -0.81, "band_gap_eV": 2.63, "least_direct_gap_eV": 2.63, "magnetic_order": "none"}, "structure": {"cell": {"a": 4.765, "b": 15.53, "c": 12.139}, "sites": [["Tl", "4c", 0, 0.2511, 0.25], ["Pb", "4a", 0, 0, 0], ["I", "4c", 0, 0.92, 0.25], ["I", "8f", 0, 0.3581, 0.5568]], "relaxed_in": "LAK", "starting_structure": "a measured one from the Crystallography Open Database", "before_relaxation": {"space_group": "Cmcm", "cell": {"a": 4.625, "b": 14.885, "c": 11.857}, "sites": [["Tl", "4c", 0, 0.2489, 0.25], ["Pb", "4a", 0, 0, 0], ["I", "4c", 0, 0.9224, 0.25], ["I", "8f", 0, 0.3564, 0.5565]]}}, "measured": ["Measured at an unlisted temperature: a = 4.625 Å, b = 14.885 Å and c = 11.857 Å (Zeitschrift für Naturforschung B 32, 975, 1977; COD 7221381). The relaxed volume is 10.1% larger. In the measured cell, the relaxed fractional coordinates put every atom within 0.04 Å of its measured place."], "notes_on_the_results": {"notes": ["Relaxed TlPbI₃: space group Cmcm, 10 atoms in the primitive cell, 44.91 Å³ per atom, 5.86 g/cm³", "Neighbours: Tl has 8 I (2 at 3.54, 4 at 3.75 and 2 at 4.08 Å). Pb has 6 I (2 at 3.28 and 4 at 3.32 Å) [PbI₆ octahedron, angles 87 to 93°]. I1 has 2 Pb at 3.28 Å and 2 Tl at 3.54 Å. I2 has 2 Pb at 3.32 Å (92° apart) and 3 Tl (2 at 3.75 and 1 at 4.08 Å).", "Formation energy: −0.810 eV per atom, from hcp Tl (space group P6_3/mmc), fcc Pb (space group Fm-3m) and solid I₂ (space group Cmce).", "Magnetism: no moments survive from a start with parallel spins.", "Band gap (LAK): 2.63 eV, direct, at the zone-boundary point k = (0, 1, 0). Spin–orbit coupling, which is left out, may narrow this gap. In our tests on 186 insulators with lead, pooled over methods from PBE and r²SCAN to hybrids and G₀W₀, it took 0.3 eV off the gap in the median, and up to 1.4. Here k is in the reciprocal axes of the conventional cell."]}, "run_times": {"this_calculation": ["VASP, LAK single point (10 atoms, 12 k-points, spin-polarised, light settings): 4.3 min on 4 vCPUs (Intel Xeon).", "The learned potential PET-OMat, finite-difference Hessian to precondition DFT's relaxation, 2 runs (10 atoms): 9 s each on 4 vCPUs (Intel Xeon).", "VASP, LAK relaxation (10 atoms, 12 k-points, 4 steps): 6.8 min on 4 vCPUs (Intel Xeon).", "VASP, LAK relaxation (10 atoms, 81 k-points, 3 steps): 7.7 min on 16 vCPUs (AMD EPYC).", "VASP, LAK single point with band energies (10 atoms, 24 k-points, bands at 55 k-points): 6.0 min on 16 vCPUs (AMD EPYC).", "Together these used 4.4 vCPU-hours."]}}